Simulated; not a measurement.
{"formula": "Cs2Pt3O8", "space_group": "C2/m", "property": "orbital make-up of the electronic states", "method": {"name": "r²SCAN, with Löwdin's projections of the states", "program": "our DFT code", "known_error": "In our tests on 61 crystals, our DFT code and VASP agreed within 0.05 eV on a centre and 1 point on a share nine times in ten, but another choice of orbitals often changes a share by 10 to 60% of itself, and typically moves a centre by 0.1 eV, or by 0.3 for an early metal's d and 0.7 for a metal's p."}, "notes": ["Our DFT code projects the states on free atoms' orbitals, made orthogonal by Löwdin's method, and our own script averages over energy, so counts and shares are approximate.", "A shell's centre is the mean energy of the middle 80% of its filled states, over all its element's atoms, and its marks are the means around their 10% and 90% points. Its count includes its share of the bonds, so a formally empty shell has one too.", "What a shell has below the lowest energy that is counted, as in the 2s bands of N, O and F, is left out, so its count can be short.", "Energies are from the Fermi level, and states are counted down to −12 eV, or −17 for Cs 5p. A shell may have gaps between its marks, so its centre is a mean and needn't be a level. Weight in a distant band can pull a mark far out, and the centre too.", "Densities of states are of both spins, and are converged to about 5%, except beside narrow peaks and in dips. Those at the Fermi level are averaged over about 0.1 eV, so beside a steep edge they take in its tail.", "The empty d shell of Cs isn't projected on, though those of Ca, Sr and Ba are. So the other atoms' figures take in part of that weight, and can read up to about a fifth higher than they would beside one of those three.", "The rest of the states lies in shells that aren't named, such as most elements' outer s, or in no orbital, as between the atoms. Most metals' empty p shells aren't projected on, so their neighbours' counts and shares take in part of that weight.", "These states are calculated without spin–orbit coupling, which would split Cs 5p and Pt 5d.", "The remaining notes are on the crystal's structure and ground state.", "Without a U, r²SCAN can turn an insulating oxide or halide with moments into a metal.", "r²SCAN can give a metal moments that are too large, or that the real one lacks, and can choose the wrong order."], "caution": "The crystal's structure or ground state is in some doubt; see the notes after the results.", "values": {"filled_shells": {"Cs 5p": {"electrons_per_atom": 5.9, "centre_eV": -7.71, "lower_mark_eV": -8.4, "upper_mark_eV": -6.3}, "Pt 5d": {"electrons_per_atom": 7.5, "centre_eV": -4.48, "lower_mark_eV": -7.4, "upper_mark_eV": -1.0}, "O 2p": {"electrons_per_atom": 4.8, "centre_eV": -3.78, "lower_mark_eV": -7.2, "upper_mark_eV": -1.0}}, "states_at_the_fermi_level_per_eV_per_atom": 0.099, "mean_states_per_eV_per_atom_in_ranges_from_the_fermi_level": {"−1.5 to 0 eV": 0.54, "−0.3 to 0 eV": 0.32, "0 to 0.3 eV": 0.2, "0 to 1.5 eV": 0.1}, "shares_at_the_fermi_level_percent": {"O 2p": 63, "Pt 5d": 33, "the rest": 3}, "states_at_the_fermi_level_per_eV_per_atom_of_its_element": {"Pt 5d": 0.14, "O 2p": 0.1}}, "structure": {"cell": {"a": 14.183, "b": 6.243, "c": 5.319, "beta": 107.57}, "sites": [["Cs", "4i", 0.2711, 0, 0.8126], ["Pt", "2a", 0, 0, 0], ["Pt", "4h", 0, 0.2554, 0.5], ["O", "4i", 0.074, 0, 0.3944], ["O", "4i", 0.4209, 0, 0.5535], ["O", "8j", 0.0751, 0.2224, 0.8772]], "relaxed_in": "r²SCAN", "starting_structure": "a calculated one from the Alexandria database"}, "ground_state": {"method": "r²SCAN", "program": "our DFT code", "energy_above_hull_meV_per_atom": 0, "magnetic_order": "antiferromagnetic", "kind_of_order_is_decided_in_this_method": false}, "notes_on_the_results": {"notes": ["Within 1.5 eV of the Fermi level the density of states, per eV and atom and averaged over about 0.1 eV, is highest (0.86) at −0.35 eV. It stays above half of that from −0.53 to −0.18 eV. Unaveraged, it is under 0.002, as in a gap or a very light band, from about +0.58 to +1.63 eV.", "The remaining notes are on the crystal's structure and ground state.", "The magnetic order is undecided, since the lowest states are too close to rank with confidence."]}, "run_times": {"this_property": ["Our DFT code, r²SCAN single point with density of states (26 atoms, 126 k-points, 715-point k-mesh for the density of states, spin-polarised): 3.6 min on 16 vCPUs (Intel Xeon)."]}}